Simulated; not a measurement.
{"formula": "MgZnTe2", "space_group": "R3m", "property": "band gap under pressure", "method": {"name": "r²SCAN+rVV10, from cells of slightly less and more volume with the shape and atoms relaxed, at 0 K", "program": "dft", "known_error": "In our tests of r²SCAN on nine mostly stiff crystals without moments, the gap's dE/d ln V was on average 1.0 eV from the measured one and its dE/dP 7 meV per GPa, though a soft crystal's error per GPa can be many times that."}, "notes": ["The slopes leave out spin–orbit coupling, which can change them.", "The remaining notes are on the crystal's structure and ground state.", "The gap in r²SCAN+rVV10 is typically 20 to 30% too narrow, by our tests.", "With spin–orbit coupling a gap in r²SCAN+rVV10 is usually too narrow, so it needn't be nearer the real one than the gap without."], "caution": "The crystal's structure or ground state is in some doubt; see the notes after the results.", "structure": {"cell": {"a": 4.413, "c": 21.85}, "sites": [["Mg", "3a", 0, 0, 0], ["Zn", "3a", 0, 0, 0.4994], ["Te", "3a", 0, 0, 0.1277], ["Te", "3a", 0, 0, 0.6202]], "relaxed_in": "r²SCAN+rVV10", "starting_structure": "a calculated one from the Alexandria database"}, "values": {"gap_slope_with_pressure_meV_per_GPa": 80.7, "gap_slope_with_log_volume_eV": -3.56, "least_direct_gap_slope_with_log_volume_eV": -3.56, "hydrostatic_bulk_modulus_GPa": 44.2}, "ground_state": {"method": "r²SCAN+rVV10", "program": "dft", "energy_above_hull_meV_per_atom": 24, "band_gap_eV": 1.88, "band_gap_with_spin_orbit_eV": 1.62, "magnetic_order": "none"}, "notes_on_the_results": {"notes": ["With 2% less and more volume (steps of 0.02 in ln V), and the shape and atoms relaxed, the pressure changes by +0.92 and −0.84 GPa, which is a bulk modulus of 44.2 GPa. Each 1% of volume changes a by 0.35% and c by 0.30%.", "The r²SCAN+rVV10 gap changes by +72 meV when squeezed and by −71 meV when stretched, so dE/d ln V is −3.56 eV and dE/dP is 80.7 meV per GPa.", "The gap stays direct, so the least direct gap has nearly the same slope.", "The remaining notes are on the crystal's structure and ground state.", "Another structure of this formula, one from Alexandria in space group I-42d, lies 9 meV per atom below the crystal."]}, "run_times": {"this_property": ["r²SCAN+rVV10 relaxation in a fixed cell, 5 runs (4 atoms, 338 k-points): from 13 s (2 steps) to 26 s (4 steps) on 4 vCPUs (AMD EPYC), summing to 1.7 min.", "r²SCAN+rVV10 single point with band energies, 3 runs (4 atoms, 108 k-points, bands at 39 k-points): 10 s each on 4 vCPUs (AMD EPYC), summing to 30 s.", "Together these used 8.7 vCPU-minutes."]}}